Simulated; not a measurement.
{"formula": "MgVO3", "space_group": "Cmcm", "property": "Bader charges", "method": {"name": "r²SCAN+U (U = 1 eV on V), with Bader's analysis of the density", "program": "our DFT code", "known_error": "In our tests on over 100 crystals, our DFT code's and VASP's mean charges of an element differed by 0.01 e in the median, and by about 0.3 e at most, in perchlorates, where our DFT code's match a calculation with all the electrons."}, "notes": ["Sites are numbered by element in the order of the structure's list, and are given only where an element's atoms differ by 0.05 e or more.", "A Bader charge is not an oxidation state: in a salt it's usually smaller, and in an alloy it also counts how the atoms share the space.", "Our own script averages the atoms' charges, and gives any maximum of the density on a bond between two like atoms of a non-metal or metalloid to those atoms.", "The remaining notes are on the crystal's structure and ground state.", "r²SCAN+U can choose the wrong magnetic order, or give one to a crystal that really has none.", "A U can give moments to a compound with one d electron that really has none, as it does the metal SrVO₃, and VO₂, whose ions really pair."], "caution": "The crystal's structure or ground state is in some doubt; see the notes after the results.", "values": {"mean_charges_e": {"Mg": 1.76, "V": 2.14, "O": -1.3}, "charges_of_unlike_sites_e": {"O1": -1.13, "O2": -1.39}, "mean_basin_volumes_Å3": {"Mg": 5.0, "V": 8.0, "O": 17.9}}, "structure": {"cell": {"a": 5.258, "b": 10.104, "c": 5.229}, "sites": [["Mg", "4c", 0, 0.0743, 0.25], ["V", "4c", 0, 0.4294, 0.25], ["O", "4c", 0, 0.2663, 0.25], ["O", "8e", 0.2623, 0, 0]], "relaxed_in": "r²SCAN+U (U = 1 eV on V)", "starting_structure": "a measured one from the Crystallography Open Database"}, "ground_state": {"method": "r²SCAN+U", "program": "our DFT code", "energy_above_hull_meV_per_atom": 0, "magnetic_order": "antiferromagnetic", "kind_of_order_is_decided_in_this_method": false}, "notes_on_the_results": {"notes": ["The basins leave out 4% of the cell, where the density is under 0.001 electrons per bohr³.", "The remaining notes are on the crystal's structure and ground state.", "The crystal's relaxation began in space group Cmc2_1 with 10 atoms in the primitive cell, and ended within 0.03 Å of the higher symmetry of space group Cmcm.", "The magnetic order is undecided, since the lowest states are too close to rank with confidence.", "The gap depends on the order: in r²SCAN+U and on the same k-points, another state, with a net moment of 1.0 μB per formula unit, has a gap that is 0.14 eV narrower."]}, "run_times": {"this_property": ["Our DFT code, r²SCAN+U single point with Bader charges (20 atoms, 144 k-points, spin-polarised): 33 s on 16 vCPUs (AMD EPYC)."]}}